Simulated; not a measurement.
{"material": "amorphous Fe₄₉Co₂₇Ta₁₈B₆", "nominal_atomic_percent": {"B": 6.0, "Co": 27.0, "Fe": 49.0, "Ta": 18.0}, "how_its_cells_were_made": "The learned potential PET-OMat-S 1.0 cooled 4 melts of about 100 atoms (starting temperature 3600 to 4200 K) at 99 to 110 K/ps, with its pressure corrected to DFT's, to 45% of their starting temperature, and then to 300 K in a few ps. VASP, in r²SCAN at one k-point, with collinear spin from a ferromagnetic start, then relaxed each glass's atoms and volume at 0 K. So fast a quench leaves more disorder than a real glass has, and the composition may really crystallise or unmix.", "cell": "Number 3 of 4. One cell's values scatter about the glass's.", "atoms_in_the_cell": {"B": 6, "Co": 26, "Fe": 48, "Ta": 18}, "structure": {"method": "A learned potential's quench, relaxed in r²SCAN by VASP.", "cubic_cell_side_angstrom": 10.666, "positions_angstrom": {"B": [[5.0, 2.3, 6.7], [1.38, 9.87, 0.77], [6.97, 10.41, 8.31], [8.53, 5.31, 1.9], [0.83, 6.97, 5.5], [2.06, 3.0, 4.78]], "Co": [[6.89, 4.66, 9.15], [0.86, 2.97, 8.85], [9.22, 0.99, 4.41], [2.2, 8.9, 9.73], [5.22, 6.06, 1.93], [8.82, 4.73, 6.23], [10.33, 9.69, 10.39], [7.43, 6.94, 1.42], [3.46, 5.69, 7.54], [3.77, 10.24, 4.83], [9.47, 3.64, 1.01], [6.92, 6.75, 5.75], [10.29, 1.53, 0.35], [6.24, 7.1, 9.81], [8.01, 0.08, 10.03], [8.12, 8.26, 9.97], [8.17, 9.38, 1.31], [7.83, 2.36, 10.5], [4.24, 3.81, 1.29], [9.81, 7.46, 1.02], [10.39, 7.99, 6.77], [2.12, 8.64, 5.31], [0.64, 9.69, 8.11], [1.46, 1.2, 7.42], [3.99, 7.59, 0.29], [8.42, 1.5, 2.03]], "Fe": [[6.41, 7.97, 3.4], [5.01, 10.39, 2.83], [6.29, 0.38, 0.84], [1.39, 0.62, 4.67], [1.79, 0.91, 1.73], [0.02, 8.95, 4.45], [3.91, 1.5, 0.56], [5.04, 5.99, 4.63], [10.24, 10.56, 6.22], [6.84, 4.39, 1.12], [9.6, 6.41, 4.91], [2.65, 5.73, 1.05], [6.51, 4.14, 5.97], [1.25, 7.14, 3.46], [1.49, 7.83, 1.12], [0.47, 5.12, 10.25], [2.08, 9.67, 3.03], [5.91, 9.45, 5.13], [8.36, 6.61, 7.79], [4.72, 5.4, 10.06], [8.84, 9.31, 8.06], [7.41, 10.4, 3.32], [2.91, 4.01, 9.43], [4.23, 7.77, 8.61], [8.6, 5.74, 10.44], [3.3, 1.58, 5.92], [8.34, 2.38, 6.19], [4.39, 7.86, 6.09], [5.31, 0.2, 6.95], [1.99, 7.65, 7.42], [7.7, 0.15, 6.4], [2.71, 6.19, 5.43], [6.07, 2.18, 2.12], [3.47, 9.78, 1.03], [6.44, 8.54, 7.56], [2.39, 3.58, 6.95], [2.33, 6.45, 9.52], [1.79, 0.65, 9.81], [4.87, 3.89, 7.94], [4.16, 3.82, 5.37], [5.79, 6.08, 7.59], [5.62, 4.05, 3.4], [0.76, 4.84, 4.79], [3.77, 1.77, 8.53], [7.43, 5.8, 3.65], [5.82, 8.65, 1.14], [8.93, 7.89, 3.07], [5.5, 2.9, 10.21]], "Ta": [[6.81, 2.08, 8.12], [0.12, 5.34, 2.24], [0.05, 2.72, 6.07], [4.97, 10.09, 9.59], [3.77, 7.81, 3.15], [10.55, 7.46, 9.29], [9.22, 3.87, 8.66], [8.36, 8.66, 5.49], [0.38, 2.54, 3.13], [6.1, 1.63, 4.8], [0.64, 5.41, 7.39], [3.01, 10.0, 7.38], [1.67, 3.18, 0.78], [3.5, 1.91, 3.24], [9.78, 1.06, 8.56], [10.25, 10.25, 2.33], [2.89, 4.74, 3.28], [8.43, 3.55, 3.67]]}}, "density": {"method": "The volume that VASP's r²SCAN gave after the learned potential's quench.", "known_error": "Against 31 measured amorphous metals it was 3% high on average, and its root-mean-square error in a change was 9%.", "g_per_cm3": 10.3}}